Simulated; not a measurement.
{"formula": "La2WO6", "space_group": "Pmn2_1", "property": "lattice thermal conductivity", "of": {"temperature_K": 600}, "method": {"name": "the phonons' Boltzmann equation with three-phonon, four-phonon and isotope scattering, and wave-like tunnelling between branches, on forces from r²SCAN", "program": "The DFT code, phono3py 4.13 and FourPhonon 1.3, with our own scripts for the force constants", "known_error": "In our tests near 300 K, some in PBEsol, crystals that were too anharmonic for this method or had imaginary modes came out at 0.3 to 4 times the measured value."}, "notes": ["An element's sites are numbered in the order in which the structure lists them.", "Wavevectors q are in the reciprocal axes of the conventional cell.", "The values leave out spin–orbit coupling.", "The remaining notes are on the crystal's structure and ground state.", "A real form can lie above another if it is made at high pressure or temperature. DFT can also misrank two forms, as r²SCAN puts rutile above anatase, and hcp Co above bcc.", "In a wide-gap oxide of Ti, V, Nb, Ta, Mo or W, the gap in r²SCAN is typically 0 to 15% below the measured edge of absorption, by our tests."], "caution": "Some of these results are doubtful; see the notes after them.", "values": {"conductivity_W_per_m_K": null}, "structure": {"cell": {"a": 16.578, "b": 8.89, "c": 5.529}, "sites": [["La", "2a", 0, 0.0371, 0], ["La", "2a", 0, 0.7106, 0.4158], ["La", "4b", 0.1598, 0.0059, 0.5065], ["La", "4b", 0.1811, 0.3411, 0.0371], ["W", "2a", 0, 0.2492, 0.5205], ["W", "4b", 0.1682, 0.7299, 0.989], ["O", "2a", 0, 0.0077, 0.5414], ["O", "2a", 0, 0.4482, 0.5373], ["O", "4b", 0.0794, 0.2117, 0.2743], ["O", "4b", 0.0837, 0.2139, 0.7565], ["O", "4b", 0.0957, 0.874, 0.17], ["O", "4b", 0.0996, 0.7709, 0.7283], ["O", "4b", 0.1108, 0.5828, 0.1494], ["O", "4b", 0.2296, 0.572, 0.8593], ["O", "4b", 0.2416, 0.798, 0.231], ["O", "4b", 0.2449, 0.8608, 0.7701]], "relaxed_in": "r²SCAN", "starting_structure": "a measured one from the Crystallography Open Database"}, "ground_state": {"method": "r²SCAN", "program": "dft", "energy_above_hull_meV_per_atom": 7, "magnetic_order": "none"}, "notes_on_the_results": {"notes": ["The conductivity isn't settled, since at 600 K the calculated widths of its phonons are on average 8.2% of their frequencies, and we trust this perturbation theory only up to 8%. The fitted force constants give no imaginary phonon.", "The solution itself came to 1.11 W/(m K), as a mean over directions. That and the figures below may be far off, and count as no values. In our tests, crystals that were too anharmonic mostly came out at 0.4 to 0.9 times their measured conductivities, but CuI at 4 times. The force constants were fitted to the forces in 70 randomly displaced supercells, with Born charges found by perturbation theory with r²SCAN.", "By direction, the solution came to 1.26 W/(m K) along a, 0.92 along b and 1.16 along c.", "The heat capacity is 2.56 MJ/(m³ K). In displacements as large as classical thermal motion's, the cubic forces are 20% of the harmonic ones. The strongest bonds set that figure, which says little of a loosely held atom. Over all the modes, most of which carry little heat, the phonons' widths are on average 8.2% of their frequencies. Four-phonon collisions make 18% of the scattering of those that carry the heat.", "Half of the heat is carried by phonons below 36 cm⁻¹, and nine tenths below 177, in a spectrum that reaches 911 and whose widest gap runs from 816 to 882. Half is carried by free paths of over 9.4 nm, in modes that hold 0.38% of the heat capacity. Half is carried by phonons that are faster than 2.0 km/s, and half by those that live longer than 4.0 ps. These medians follow whichever modes still carry the heat, so more scattering can raise them.", "By frequency, in steps of 50 cm⁻¹ from zero, the shares of the heat are 64, 22, 3, 2, 1, 1, 1 and 1%, with 5% above 400. By branch, counted from the lowest at each wavevector, the first 6 carry 21, 28, 7, 14, 3 and 2%, and the other 156 together 25%.", "These are the 8 modes with the largest shares of the heat on this mesh of 63 wavevectors, each with its number of equivalent wavevectors, its frequency, speed and lifetime, and their joint share: branch 1 at q = (1/3, 0, 0), ×2, 16 cm⁻¹, 2.4 km/s, 26 ps, 7.0%; branch 4 at q = (1/3, 0, 0), ×2, 35 cm⁻¹, 4.8 km/s, 6.4 ps, 6.8%; branch 2 at q = (1/3, 0, 1/7), ×4, 30 cm⁻¹, 2.5 km/s, 10 ps, 6.7%; branch 2 at q = (1/3, 0, 0), ×2, 20 cm⁻¹, 2.9 km/s, 16 ps, 6.1%; branch 2 at q = (1/3, 1/3, 0), ×4, 36 cm⁻¹, 2.3 km/s, 5.3 ps, 4.6%; branch 2 at q = (0, 0, 1/7), ×2, 26 cm⁻¹, 2.9 km/s, 8.5 ps, 4.3%; branch 7 at q = (1/3, 0, 1/7), ×4, 57 cm⁻¹, 4.1 km/s, 1.9 ps, 3.4%; branch 1 at q = (1/3, 1/3, 0), ×4, 34 cm⁻¹, 2.0 km/s, 5.0 ps, 3.1%. The modes nearest Γ also stand for the longer waves that the mesh misses, so their shares, and those of the lowest frequencies, depend on the mesh. The four-phonon rates are sampled at random, so the lifetime and share of a mode that is scattered mostly that way can be far off.", "It would be 10% higher without four-phonon scattering, the same with one isotope of each element, and the same by relaxation times. Tunnelling between modes gives 62% of it, or 0.68 W/(m K), which is left out of the shares of the heat above. Our own correction for the longest sound waves, which phono3py's mesh samples poorly, gives 7% of the conductivity. In grains of 100 nm, whose walls scatter every phonon, it is 1.05 W/(m K), or 95% as much. Of the heat in those grains, tunnelling aside, half is carried below 39 cm⁻¹ and nine tenths below 233, and the lowest three branches carry 52%. With the bulk crystal's tunnelling, the conductivity within such a grain is 1.16 W/(m K) along a, 0.89 along b and 1.11 along c. Tunnelling isn't calculated again for the mean values without four-phonon scattering, with one isotope of each element and in grains, but is held at 0.68 W/(m K).", "By the fitted force constants, the lowest optical mode at Γ is 44 cm⁻¹, moving the atoms mostly along b, with 58% of its kinetic energy on La (32% on La1 and 11% on La2), 29% on W (21% on W1) and 14% on O; and the lowest mode of the waves that double the cell, at q = (1/2, 0, 0), is 24 cm⁻¹, moving the atoms mostly along b, with 50% of its kinetic energy on La (17% on La3 and 16% on La4), 34% on W (22% on W2 and 12% on W1) and 16% on O. Under 40 cm⁻¹ the fit can be off by tens of cm⁻¹, and can hide a weak instability.", "At 600 K its phonons are strongly damped. Heat then also shifts their frequencies, which is left out, and can change the value by a third or more.", "A separate calculation of its harmonic spectrum, by frozen waves, found no imaginary mode at its own wavevectors.", "The remaining notes are on the crystal's structure and ground state.", "The crystal lies 7 meV per atom above another structure of this formula, one from the Materials Project in space group P2_12_12_1."]}, "run_times": {"this_property": ["Drawing of randomly displaced supercells: 8 s on 4 vCPUs (AMD EPYC).", "r²SCAN single point, 74 runs: from 25 s (162 atoms, 2 k-points) to 2.2 min (270 atoms, 3 k-points) on 16 vCPUs, summing to 76 min.", "r²SCAN DFPT permittivity and Born charges with their ground state (54 atoms, 12 k-points, further k-points of its own for the field's response): 2.1 min on 16 vCPUs (AMD EPYC).", "phono3py and FourPhonon, phonon Boltzmann transport with three-phonon scattering and randomly sampled four-phonon processes, after a fit of force constants to given forces (54 atoms, 63 three-phonon q-points): 33 min on 16 vCPUs (AMD EPYC).", "Together these used 30 vCPU-hours."]}}